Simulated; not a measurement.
{"formula": "YCuF6", "space_group": "R-3", "property": "electronic permittivity and Born charges", "method": {"name": "HSE06 perturbation theory, with the ions held, on the structure from r²SCAN, in its magnetic order and averaged over that order's domains", "program": "dft", "known_error": "In our tests of HSE06 on 15 magnetic insulators, beside four in which it gave no value or didn't finish, the electronic permittivity was typically 6% from the measured one, and no crystal's mean error was much over 10%, except in two compounds of Eu, whose values were 20 and 51% too high."}, "notes": ["The indices and the reflectance, at normal incidence, hold well below the gap and above the vibrations, and the polarisability is by Clausius and Mossotti's relation. A single permittivity is a mean over directions, and the single index and the reflectance follow from the mean electronic permittivity. The principal indices are listed lowest first, and the birefringence is their spread.", "Tensors have x along a and y in the plane of a and b, and a Born tensor is that of the atom at its site's listed position, with a row for each direction of the field.", "The structure's stability wasn't tested in HSE06.", "The remaining notes are on the crystal's structure and ground state.", "r²SCAN can choose the wrong magnetic order, or give one to a crystal that really has none."], "caution": "The crystal's structure or ground state is in some doubt; see the notes after the results.", "values": {"electronic_permittivity": 2.58, "refractive_index": 1.61, "principal_refractive_indices": [1.596, 1.596, 1.631], "birefringence": 0.035, "reflectance_below_the_gap": 0.054, "electronic_polarisability_Å3_per_formula_unit": 9.07, "electronic_permittivity_tensor": [[2.55, 0, 0], [0, 2.55, 0], [0, 0, 2.66]], "born_charges_e": [{"site": "Y", "mean": 4.17, "tensor": [[4.03, -0.63, 0], [0.63, 4.03, 0], [0, 0, 4.44]]}, {"site": "Cu", "mean": 2.82, "tensor": [[2.76, 0.24, 0], [-0.24, 2.76, 0], [0, 0, 2.95]]}, {"site": "F", "mean": -1.16, "tensor": [[-0.66, 0.11, 0.1], [-0.02, -1.6, -0.82], [-0.01, -0.83, -1.23]]}]}, "structure": {"cell": {"a": 5.182, "c": 14.184}, "sites": [["Y", "3a", 0, 0, 0], ["Cu", "3b", 0, 0, 0.5], ["F", "18f", 0.0155, 0.3022, 0.5775]], "relaxed_in": "r²SCAN", "starting_structure": "a calculated one from the Alexandria database"}, "ground_state": {"method": "r²SCAN", "program": "dft", "energy_above_hull_meV_per_atom": 58, "magnetic_order": "antiferromagnetic"}, "notes_on_the_results": {"notes": ["The remaining notes are on the crystal's structure and ground state.", "Without a U, the gap in r²SCAN of a compound with moments on an open d shell can be several times too narrow."]}, "run_times": {"this_property": ["HSE06 single point (16 atoms, 24 k-points, spin-polarised): 64 s on 16 vCPUs (Intel Xeon).", "HSE06 DFPT permittivity and Born charges with their ground state (16 atoms, 24 k-points, further k-points of its own for the field's response, spin-polarised): 7.5 min on 32 vCPUs (Intel Xeon).", "Together these used 4.3 vCPU-hours."]}}